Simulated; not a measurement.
{"formula": "Sr3Rh4Sn13", "space_group": "Pm-3n", "property": "plasma frequency and Fermi velocity", "method": {"name": "r²SCAN", "program": "The DFT code and BoltzTraP2 26.3.1", "known_error": "In our tests on 28 metals, its plasma frequencies missed the measured ones by 13% in the median and were mostly too high, most of all in the magnets Fe and FeSn, at 1.7 and 2.6 times the measured."}, "notes": ["BoltzTraP2 interpolated the bands from 1015 irreducible k-points. The sums over the Fermi surface are at 300 K, without spin–orbit coupling. The plasma frequency is Drude's, unscreened. All electrons are taken to have one mean free path λ, which isn't calculated. Correlations that make electrons heavier are left out."], "values": {"plasma_frequency_eV": 2.38, "rms_fermi_velocity_1e5_m_per_s": 3.26, "resistivity_times_mean_free_path_1e-16_ohm_m2": 31.5}, "structure": {"cell": {"a": 9.865}, "sites": [["Sr", "6c", 0.25, 0, 0.5], ["Rh", "8e", 0.25, 0.25, 0.25], ["Sn", "2a", 0, 0, 0], ["Sn", "24k", 0, 0.1535, 0.2993]], "relaxed_in": "r²SCAN", "starting_structure": "a measured one from the Crystallography Open Database"}, "ground_state": {"method": "r²SCAN", "program": "dft", "energy_above_hull_meV_per_atom": 5, "magnetic_order": "none"}, "notes_on_the_results": {"notes": ["On their own k-mesh, these sums have 0.49 states per eV and atom at the Fermi level."]}, "run_times": {"this_property": ["r²SCAN single point with band energies, 14 runs (40 atoms, 54 k-points): from 15 s (bands at 10 k-points) to 5.6 min (bands at 320 k-points) on 16 vCPUs, summing to 47 min.", "BoltzTraP2, band interpolation and Boltzmann transport, 7 runs (40 atoms, 10 bands): from 2 s (10 irreducible k-points) to 22 s (1,015 irreducible k-points) on 4 vCPUs (AMD EPYC), summing to 39 s.", "Together these used 13 vCPU-hours."]}}